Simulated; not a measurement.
{"formula": "CaCoRu2B2", "space_group": "Cmmm", "property": "relaxed structure and formation energy", "method": {"name": "r²SCAN", "program": "dft", "known_error": "On magnetic metals in our tests, it missed measured formation enthalpies by 0.08 eV per atom and volumes by 2% on average. Its competing phases and elements may have used any of our builds. Put on one zero, their energies agreed within 0.13 meV per atom in nine of ten, but about one magnetic run in fifty ended in another state."}, "notes": ["A learned potential took the relaxation's first steps, and DFT finished it. No distortion of lower symmetry was looked for, except any that an order of spins or orbitals brings, so the crystal may be unstable against one.", "The hull is built from a list of measured and predicted phases of these elements, in the same method. Most of those were relaxed by a learned potential and then loosely by DFT, which in a few left the potential's cell as it was.", "In our tests the cohesive energies of 22 transition metals missed by 0.4 eV per atom on average, and a compound carries its elements' errors in proportion.", "The states at the Fermi level are averaged over about 0.1 eV.", "Our list of phases has no other structure of this formula, so none was compared.", "r²SCAN puts the magnetic metals Cr, Fe and Co too low in energy beside many of their compounds, so one that has been made can seem unstable, most of all where that element is among its competing phases. In our tests, the formation energies of CoSb, Co₂P, Zr₂Co, HfCo₂, FeGe, FeSi and Cr₃Si lay about 0.1 to 0.2 eV per atom above measured ones, but those of Pt's alloys with Cr or Fe (CrPt₃, FePt, FePt₃ and Fe₃Pt) lay about as far below.", "r²SCAN can give a metal moments that are too large, or that the real one lacks, and can choose the wrong order."], "structure": {"cell": {"a": 5.712, "b": 8.91, "c": 2.968}, "sites": [["Ca", "2a", 0, 0, 0], ["Co", "2c", 0.5, 0, 0.5], ["Ru", "4f", 0.25, 0.25, 0.5], ["B", "4i", 0, 0.3235, 0]], "relaxed_in": "r²SCAN", "before_relaxation": {"source": "a calculated one, made by putting other elements into a structure from the Materials Project or the Crystallography Open Database and relaxing it with the learned potential PET-OMat", "space_group": "Cmmm", "cell": {"a": 5.544, "b": 9.155, "c": 2.954}, "sites": [["Ca", "2a", 0, 0, 0], ["Co", "2c", 0.5, 0, 0.5], ["Ru", "4f", 0.25, 0.25, 0.5], ["B", "4i", 0, 0.3378, 0]]}}, "values": {"formation_energy_eV_per_atom": -0.29, "energy_above_hull_meV_per_atom": 60, "cohesive_energy_eV_per_atom": 5.59, "band_gap_eV": 0.0, "states_at_fermi_level_per_eV_per_atom": 0.49, "unenhanced_sommerfeld_coefficient_mJ_per_K2_per_mol_of_atoms": 1.15, "density_g_per_cm3": 7.1, "volume_Å3_per_atom": 12.59, "magnetic_order": "antiferromagnetic", "kind_of_order_is_decided_in_this_method": true, "net_moment_μB_per_formula_unit": 0.0, "dimensions_of_bonding": 3, "is_polar": false, "nearest_neighbours_Å": {"Co–B": 2.16, "Ru–B": 2.16, "Ca–B": 2.88}, "neighbours": {"Ca": "6 B (2 at 2.88 and 4 at 3.26 Å), 2 Ca at 2.97 Å, 8 Ru at 3.03 Å and 4 Co at 3.22 Å", "Co": "4 B at 2.16 Å, 4 Ru at 2.65 Å, 2 Co at 2.97 Å and 4 Ca at 3.22 Å", "Ru": "4 B at 2.16 Å, 2 Co at 2.65 Å, 4 Ru (2 at 2.86 and 2 at 2.97 Å) and 4 Ca at 3.03 Å", "B": "4 Ru at 2.16 Å, 2 Co at 2.16 Å and 3 Ca (1 at 2.88 and 2 at 3.26 Å)"}, "lowest_mixture_of_other_formulas": [{"formula": "CaRu2B2", "space_group": "I4/mmm", "share_of_atoms": 0.833, "formation_energy_eV_per_atom": -0.421, "structure_is_from": "Alexandria"}, {"formula": "Co", "share_of_atoms": 0.167}], "energy_above_that_mixture_meV_per_atom": 60}, "notes_on_the_results": {"notes": ["The formation energy is relative to fcc Ca, ferromagnetic fcc Co (lower in r²SCAN than its usual form), hcp Ru and α-rhombohedral B.", "Against the structure on which the magnetic orders were first compared, the lowest one's relaxation shifts atoms by up to 0.05 Å."]}, "run_times": {"relaxation_and_ground_state": ["r²SCAN single point, 7 runs (6 atoms): from 8 s (120 k-points, spin-polarised) to 27 s (1,152 k-points, spin-polarised) on 4 vCPUs (AMD EPYC), summing to 1.8 min.", "r²SCAN single point, 8 runs (spin-polarised): from 8 s (12 atoms, 300 k-points, light settings) to 34 s (24 atoms, 192 k-points, light settings) on 16 vCPUs (AMD EPYC), summing to 2.5 min.", "r²SCAN relaxation, 3 runs (spin-polarised): from 14 s (6 atoms, 480 k-points, 6 steps) to 21 s (12 atoms, 270 k-points, 6 steps) on 16 vCPUs (AMD EPYC), summing to 53 s.", "r²SCAN single point with band energies (12 atoms, 576 k-points, bands at 275 k-points, spin-polarised): 43 s on 16 vCPUs (AMD EPYC).", "Together these used 72 vCPU-minutes."]}}